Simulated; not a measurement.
{"formula": "La4Ti3O12", "space_group": "P-1", "property": "spin–orbit splittings at the band edges", "method": {"name": "r²SCAN with spin–orbit coupling", "program": "dft", "known_error": "In our tests on 11 semiconductors with no atom heavier than tellurium, r²SCAN's split-off energies were typically 5% under the measured ones (in Carrier and Wei, arXiv:cond-mat/0403409), while its gaps are usually too narrow, and its spin splittings have had only one test against measurement (Sakano et al., arXiv:1205.3005)."}, "notes": ["The bands, and so the gap, were made self-consistent with spin–orbit coupling, with no atom moved.", "The crystal has an inversion, which with time reversal keeps every level twofold, so no band's spins are split.", "Coordinates of k are in the reciprocal axes of the conventional cell.", "The remaining notes are on the crystal's structure and ground state.", "The gap in r²SCAN is typically 20 to 30% too narrow, by our tests."], "caution": "The crystal's structure or ground state is in some doubt; see the notes after the results.", "values": {"r²SCAN_gap_without_the_coupling_eV": 2.3, "r²SCAN_gap_with_the_coupling_eV": 2.29, "valence_top_at": "zone-boundary point k = (0.5, 0, −0.5)", "conduction_bottom_at": "Γ", "valence_spin_splitting_meV": 0, "valence_spin_splitting_coefficient_α_eV_Å": 0, "conduction_spin_splitting_meV": 0, "conduction_spin_splitting_coefficient_α_eV_Å": 0}, "measured": ["Measured on La4Ti3O12 (R-3): band gap 3.95 eV (powder, diffuse reflectance onset).", "Measured on La4Ti3O12 (R-3): optical gap 3.9 eV (at an unstated temperature, from a diffuse-reflectance Tauc plot, on a powder)."], "structure": {"cell": {"a": 5.537, "b": 5.646, "c": 7.913, "alpha": 91.42, "beta": 90.72, "gamma": 90.51}, "sites": [["La", "2i", 0.0113, 0.5392, 0.2678], ["La", "2i", 0.4891, 0.069, 0.2729], ["Ti", "1a", 0, 0, 0], ["Ti", "1b", 0, 0, 0.5], ["Ti", "1e", 0.5, 0.5, 0], ["O", "2i", 0.0777, 0.0104, 0.7569], ["O", "2i", 0.176, 0.2864, 0.4653], ["O", "2i", 0.2194, 0.2765, 0.0457], ["O", "2i", 0.2731, 0.7849, 0.0469], ["O", "2i", 0.2837, 0.8242, 0.4575], ["O", "2i", 0.412, 0.5158, 0.7732]], "relaxed_in": "r²SCAN", "starting_structure": "a calculated one from the Materials Project"}, "ground_state": {"method": "r²SCAN", "program": "dft", "energy_above_hull_meV_per_atom": 84, "magnetic_order": "none"}, "notes_on_the_results": {"notes": ["Without the coupling, neither edge is a threefold level that lies clear of the other bands, so no split-off energy is given.", "The remaining notes are on the crystal's structure and ground state.", "Another structure of this formula, a measured one (COD 1526720) in space group R-3, lies 75 meV per atom below the crystal."]}, "run_times": {"this_property": ["r²SCAN+SOC single point with band energies (19 atoms, 36 k-points, with a search for the band edges over many further k-points): 21 s on 16 vCPUs (AMD EPYC)."]}}